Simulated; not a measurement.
{"material": "amorphous Si₀.₇Ho₀.₃O₁.₈₅ on GaN", "family": "amorphous insulators on GaN and silicon carbide", "design": {"channel": "GaN", "host": "Si", "guest": "Ho", "share": 0.3, "nitrogen": 0}, "what": "one periodic stack of amorphous Si₀.₇Ho₀.₃O₁.₈₅ and GaN(0001), with two interfaces", "formula": "Ga120Ho12H18N120O83Si28", "method": "Quenched from the melt with the learned potential PET-MAD, and partly relaxed in r²SCAN (our DFT code) with the channel's inner planes held. The barriers use this stack's line-up, HSE06 edges for the channel, and dielectric-dependent PBE0 edges for the vibrating glass. The channel is two mirrored halves, whose backs are capped with hydrogen and face each other across a gap.", "check_against_measurements": {"summary": "Barriers for holes were compared with 18 photoemission values from three groups, mostly of simple oxides on GaN. A change of insulator within one group's values was 0.63 eV off, against 1.03 eV for predicting no change, but among the metal oxides alone it was hardly better than predicting no change. Barriers for electrons failed the same check (1.6 eV off, no better than no change), and oxynitrides, the interface's own dipole and the other properties are unchecked.", "properties": {"barrier for holes": {"bar": "missed, with an error in a change of 0.63 eV, where 0.5 was allowed and predicting no change gives 1.03", "least_change_taken_as_resolved": "0.65 eV"}}, "failed": {"barrier for electrons": "an error in a change of 1.63 eV, against a bar of 0.50 and 1.60 for predicting no change"}}, "known_limit": "Against 12 measured cases on GaN and SiC, ten of this method's conduction edges were within about 0.8 eV, as often high as low. MgO's was about 3 eV too low, and that of an oxide of Al and Ti 1.5 eV too high. So a change in the barrier for electrons between insulators was no better than predicting none. Where our DFT code holds a lanthanide's 4f shell in the core, it uses pslibrary's PAW files with an added f projector. That projector was set by agreement with VASP, so a repeat in VASP isn't wholly independent.", "caveats": ["The learned potential treated Ho as Y. DFT has Ho with its 4f shell in the core, so the edges leave out any 4f levels.", "By our own rule, a cell is partly crystallised if its cations' strongest Bragg peak is over half a perfect crystal's. Glassy ones have 0.15 to 0.4 of it, and some lie between.", "The hybrid's gaps of these glasses can miss those of real films by about 2 eV either way. Silica's is 9.9 eV against a measured 8.9 (Afanas'ev and Stesmans, 2000), and MgO's barriers on GaN are 2.3 eV for holes and 0.1 for electrons, against a measured 1.2 and 2.8 (Supardan and colleagues, 2019)."], "against_photoemission": "This very pair wasn't compared. In the check's SiO₂ on GaN, the barrier for holes is within 0.1 eV of the median of 2 series of measurements (whose values span 1.2 eV). This design may miss by another amount.", "quench_ps": 13.8, "partly_crystallised": false, "strongest_bragg_peak_of_the_cations": 0.18, "barriers_ev": {"electrons": 3.382, "holes": 1.491}, "r2scan_gap_at_one_k_point_ev": 1.975, "largest_force_left_ev_angstrom": 0.139, "structure_from_learned_potential": {"lattice_angstrom": [[9.567, 5.524, 0.0], [-9.567, 5.524, 0.0], [0.0, 0.0, 47.52]], "sites_fractional": [["Ga", 0.9784, 0.4787, 0.5895], ["Ga", 0.1678, 0.8292, 0.5845], ["Ga", 0.9987, 0.9999, 0.5924], ["Ga", 0.1651, 0.3342, 0.5915], ["Ga", 0.3329, 0.6585, 0.5921], ["Ga", 0.333, 0.163, 0.5943], ["Ga", 0.5024, 0.4996, 0.5941], ["Ga", 0.6661, 0.8323, 0.5901], ["Ga", 0.5188, 0.0042, 0.5896], ["Ga", 0.6817, 0.3393, 0.5885], ["Ga", 0.8331, 0.6677, 0.5883], ["Ga", 0.8132, 0.1592, 0.5907], ["N", 0.1592, 0.6549, 0.5796], ["N", 0.34, 0.9974, 0.5793], ["N", 0.1677, 0.1653, 0.5794], ["N", 0.3347, 0.496, 0.5771], ["N", 0.4955, 0.8266, 0.5774], ["N", 0.5026, 0.3295, 0.5802], ["N", 0.6654, 0.665, 0.5763], ["N", 0.8336, 0.0003, 0.5774], ["N", 0.663, 0.1719, 0.5728], ["N", 0.8353, 0.5102, 0.5734], ["N", 0.0044, 0.8368, 0.5766], ["N", 0.9925, 0.3215, 0.5769], ["Ga", 0.1659, 0.6631, 0.5359], ["Ga", 0.3367, 0.0024, 0.5361], ["Ga", 0.1667, 0.1667, 0.5372], ["Ga", 0.3343, 0.4992, 0.5365], ["Ga", 0.4995, 0.8319, 0.5361], ["Ga", 0.5004, 0.3334, 0.5375], ["Ga", 0.6653, 0.6656, 0.5359], ["Ga", 0.8335, 0.0004, 0.5363], ["Ga", 0.6671, 0.1678, 0.5337], ["Ga", 0.8333, 0.5012, 0.534], ["Ga", 0.9989, 0.834, 0.5352], ["Ga", 0.999, 0.3307, 0.536], ["N", 0.0, 0.5, 0.5223], ["N", 0.1667, 0.8333, 0.5223], ["N", 0.0, 0.0, 0.5223], ["N", 0.1667, 0.3333, 0.5223], ["N", 0.3333, 0.6667, 0.5223], ["N", 0.3333, 0.1667, 0.5223], ["N", 0.5, 0.5, 0.5223], ["N", 0.6667, 0.8333, 0.5223], ["N", 0.5, 0.0, 0.5223], ["N", 0.6667, 0.3333, 0.5223], ["N", 0.8333, 0.6667, 0.5223], ["N", 0.8333, 0.1667, 0.5223], ["Ga", 0.0, 0.5, 0.4811], ["Ga", 0.1667, 0.8333, 0.4811], ["Ga", 0.0, 0.0, 0.4811], ["Ga", 0.1667, 0.3333, 0.4811], ["Ga", 0.3333, 0.6667, 0.4811], ["Ga", 0.3333, 0.1667, 0.4811], ["Ga", 0.5, 0.5, 0.4811], ["Ga", 0.6667, 0.8333, 0.4811], ["Ga", 0.5, 0.0, 0.4811], ["Ga", 0.6667, 0.3333, 0.4811], ["Ga", 0.8333, 0.6667, 0.4811], ["Ga", 0.8333, 0.1667, 0.4811], ["N", 0.1667, 0.6667, 0.4677], ["N", 0.3333, 1.0, 0.4677], ["N", 0.1667, 0.1667, 0.4677], ["N", 0.3333, 0.5, 0.4677], ["N", 0.5, 0.8333, 0.4677], ["N", 0.5, 0.3333, 0.4677], ["N", 0.6667, 0.6667, 0.4677], ["N", 0.8333, 1.0, 0.4677], ["N", 0.6667, 0.1667, 0.4677], ["N", 0.8333, 0.5, 0.4677], ["N", 0.0, 0.8333, 0.4677], ["N", 1.0, 0.3333, 0.4677], ["Ga", 0.1667, 0.6667, 0.4265], ["Ga", 0.3333, 1.0, 0.4265], ["Ga", 0.1667, 0.1667, 0.4265], ["Ga", 0.3333, 0.5, 0.4265], ["Ga", 0.5, 0.8333, 0.4265], ["Ga", 0.5, 0.3333, 0.4265], ["Ga", 0.6667, 0.6667, 0.4265], ["Ga", 0.8333, 1.0, 0.4265], ["Ga", 0.6667, 0.1667, 0.4265], ["Ga", 0.8333, 0.5, 0.4265], ["Ga", 0.0, 0.8333, 0.4265], ["Ga", 1.0, 0.3333, 0.4265], ["N", 0.0, 0.5, 0.413], ["N", 0.1667, 0.8333, 0.413], ["N", 0.0, 0.0, 0.413], ["N", 0.1667, 0.3333, 0.413], ["N", 0.3333, 0.6667, 0.413], ["N", 0.3333, 0.1667, 0.413], ["N", 0.5, 0.5, 0.413], ["N", 0.6667, 0.8333, 0.413], ["N", 0.5, 0.0, 0.413], ["N", 0.6667, 0.3333, 0.413], ["N", 0.8333, 0.6667, 0.413], ["N", 0.8333, 0.1667, 0.413], ["Ga", 0.0, 0.5, 0.3718], ["Ga", 0.1667, 0.8333, 0.3718], ["Ga", 0.0, 0.0, 0.3718], ["Ga", 0.1667, 0.3333, 0.3718], ["Ga", 0.3333, 0.6667, 0.3718], ["Ga", 0.3333, 0.1667, 0.3718], ["Ga", 0.5, 0.5, 0.3718], ["Ga", 0.6667, 0.8333, 0.3718], ["Ga", 0.5, 0.0, 0.3718], ["Ga", 0.6667, 0.3333, 0.3718], ["Ga", 0.8333, 0.6667, 0.3718], ["Ga", 0.8333, 0.1667, 0.3718], ["N", 0.1667, 0.6667, 0.3584], ["N", 0.3333, 1.0, 0.3584], ["N", 0.1667, 0.1667, 0.3584], ["N", 0.3333, 0.5, 0.3584], ["N", 0.5, 0.8333, 0.3584], ["N", 0.5, 0.3333, 0.3584], ["N", 0.6667, 0.6667, 0.3584], ["N", 0.8333, 1.0, 0.3584], ["N", 0.6667, 0.1667, 0.3584], ["N", 0.8333, 0.5, 0.3584], ["N", 0.0, 0.8333, 0.3584], ["N", 1.0, 0.3333, 0.3584], ["H", 0.3333, 1.0, 0.3369], ["H", 0.1667, 0.1667, 0.3369], ["H", 0.3333, 0.5, 0.3369], ["H", 0.5, 0.8333, 0.3369], ["H", 0.6667, 0.6667, 0.3369], ["H", 0.6667, 0.1667, 0.3369], ["H", 0.8333, 0.5, 0.3369], ["H", 0.0, 0.8333, 0.3369], ["H", 1.0, 0.3333, 0.3369], ["Ga", 0.0055, 0.5072, 0.0009], ["Ga", 0.1663, 0.8366, 0.9993], ["Ga", 0.0048, 0.0073, 0.0], ["Ga", 0.164, 0.335, 0.0013], ["Ga", 0.3395, 0.6645, 0.9983], ["Ga", 0.3386, 0.1683, 0.0064], ["Ga", 0.5056, 0.5141, 0.994], ["Ga", 0.6701, 0.8532, 0.0017], ["Ga", 0.4967, 0.0023, 0.0016], ["Ga", 0.6747, 0.3375, 0.9985], ["Ga", 0.8297, 0.6769, 0.9994], ["Ga", 0.8206, 0.1738, 0.9992], ["N", 0.1743, 0.6728, 0.0128], ["N", 0.328, 0.999, 0.0159], ["N", 0.1702, 0.1684, 0.0136], ["N", 0.3338, 0.4959, 0.0137], ["N", 0.4951, 0.834, 0.014], ["N", 0.5046, 0.3394, 0.0112], ["N", 0.6657, 0.6803, 0.0122], ["N", 0.8447, 0.0149, 0.0137], ["N", 0.6583, 0.166, 0.0156], ["N", 0.8353, 0.5114, 0.0125], ["N", 0.9997, 0.838, 0.0124], ["N", 0.9956, 0.3341, 0.0136], ["Ga", 0.1687, 0.6677, 0.0541], ["Ga", 0.3327, 0.9986, 0.056], ["Ga", 0.166, 0.1667, 0.0553], ["Ga", 0.3343, 0.4999, 0.0542], ["Ga", 0.4984, 0.8326, 0.0548], ["Ga", 0.5028, 0.3365, 0.054], ["Ga", 0.6658, 0.6678, 0.0538], ["Ga", 0.8351, 0.0025, 0.0547], ["Ga", 0.666, 0.1665, 0.0554], ["Ga", 0.8336, 0.5015, 0.054], ["Ga", 0.0002, 0.8337, 0.0542], ["Ga", 0.9987, 0.3329, 0.0545], ["N", 0.0, 0.5, 0.0681], ["N", 0.1667, 0.8333, 0.0681], ["N", 0.0, 0.0, 0.0681], ["N", 0.1667, 0.3333, 0.0681], ["N", 0.3333, 0.6667, 0.0681], ["N", 0.3333, 0.1667, 0.0681], ["N", 0.5, 0.5, 0.0681], ["N", 0.6667, 0.8333, 0.0681], ["N", 0.5, 0.0, 0.0681], ["N", 0.6667, 0.3333, 0.0681], ["N", 0.8333, 0.6667, 0.0681], ["N", 0.8333, 0.1667, 0.0681], ["Ga", 0.0, 0.5, 0.1093], ["Ga", 0.1667, 0.8333, 0.1093], ["Ga", 0.0, 0.0, 0.1093], ["Ga", 0.1667, 0.3333, 0.1093], ["Ga", 0.3333, 0.6667, 0.1093], ["Ga", 0.3333, 0.1667, 0.1093], ["Ga", 0.5, 0.5, 0.1093], ["Ga", 0.6667, 0.8333, 0.1093], ["Ga", 0.5, 0.0, 0.1093], ["Ga", 0.6667, 0.3333, 0.1093], ["Ga", 0.8333, 0.6667, 0.1093], ["Ga", 0.8333, 0.1667, 0.1093], ["N", 0.1667, 0.6667, 0.1228], ["N", 0.3333, 1.0, 0.1228], ["N", 0.1667, 0.1667, 0.1228], ["N", 0.3333, 0.5, 0.1228], ["N", 0.5, 0.8333, 0.1228], ["N", 0.5, 0.3333, 0.1228], ["N", 0.6667, 0.6667, 0.1228], ["N", 0.8333, 1.0, 0.1228], ["N", 0.6667, 0.1667, 0.1228], ["N", 0.8333, 0.5, 0.1228], ["N", 0.0, 0.8333, 0.1228], ["N", 1.0, 0.3333, 0.1228], ["Ga", 0.1667, 0.6667, 0.164], ["Ga", 0.3333, 1.0, 0.164], ["Ga", 0.1667, 0.1667, 0.164], ["Ga", 0.3333, 0.5, 0.164], ["Ga", 0.5, 0.8333, 0.164], ["Ga", 0.5, 0.3333, 0.164], ["Ga", 0.6667, 0.6667, 0.164], ["Ga", 0.8333, 1.0, 0.164], ["Ga", 0.6667, 0.1667, 0.164], ["Ga", 0.8333, 0.5, 0.164], ["Ga", 0.0, 0.8333, 0.164], ["Ga", 1.0, 0.3333, 0.164], ["N", 0.0, 0.5, 0.1774], ["N", 0.1667, 0.8333, 0.1774], ["N", 0.0, 0.0, 0.1774], ["N", 0.1667, 0.3333, 0.1774], ["N", 0.3333, 0.6667, 0.1774], ["N", 0.3333, 0.1667, 0.1774], ["N", 0.5, 0.5, 0.1774], ["N", 0.6667, 0.8333, 0.1774], ["N", 0.5, 0.0, 0.1774], ["N", 0.6667, 0.3333, 0.1774], ["N", 0.8333, 0.6667, 0.1774], ["N", 0.8333, 0.1667, 0.1774], ["Ga", 0.0, 0.5, 0.2186], ["Ga", 0.1667, 0.8333, 0.2186], ["Ga", 0.0, 0.0, 0.2186], ["Ga", 0.1667, 0.3333, 0.2186], ["Ga", 0.3333, 0.6667, 0.2186], ["Ga", 0.3333, 0.1667, 0.2186], ["Ga", 0.5, 0.5, 0.2186], ["Ga", 0.6667, 0.8333, 0.2186], ["Ga", 0.5, 0.0, 0.2186], ["Ga", 0.6667, 0.3333, 0.2186], ["Ga", 0.8333, 0.6667, 0.2186], ["Ga", 0.8333, 0.1667, 0.2186], ["N", 0.1667, 0.6667, 0.2321], ["N", 0.3333, 1.0, 0.2321], ["N", 0.1667, 0.1667, 0.2321], ["N", 0.3333, 0.5, 0.2321], ["N", 0.5, 0.8333, 0.2321], ["N", 0.5, 0.3333, 0.2321], ["N", 0.6667, 0.6667, 0.2321], ["N", 0.8333, 1.0, 0.2321], ["N", 0.6667, 0.1667, 0.2321], ["N", 0.8333, 0.5, 0.2321], ["N", 0.0, 0.8333, 0.2321], ["N", 1.0, 0.3333, 0.2321], ["H", 0.3333, 1.0, 0.2536], ["H", 0.1667, 0.1667, 0.2536], ["H", 0.3333, 0.5, 0.2536], ["H", 0.5, 0.8333, 0.2536], ["H", 0.6667, 0.6667, 0.2536], ["H", 0.6667, 0.1667, 0.2536], ["H", 0.8333, 0.5, 0.2536], ["H", 0.0, 0.8333, 0.2536], ["H", 1.0, 0.3333, 0.2536], ["O", 0.3224, 0.4896, 0.862], ["O", 0.6848, 0.9689, 0.971], ["O", 0.4264, 0.2185, 0.6803], ["Si", 0.2062, 0.5056, 0.6475], ["Ho", 0.8175, 0.7324, 0.8742], ["Si", 0.3984, 0.6804, 0.9382], ["O", 0.5495, 0.8804, 0.7382], ["O", 0.2744, 0.053, 0.7303], ["Si", 0.5712, 0.2256, 0.6915], ["O", 0.5186, 0.8441, 0.6833], ["O", 0.1103, 0.1207, 0.8239], ["O", 0.5285, 0.2236, 0.8177], ["Ho", 0.8665, 0.031, 0.8164], ["Ho", 0.9092, 0.7741, 0.7567], ["O", 0.9879, 0.988, 0.7795], ["O", 0.9545, 0.4807, 0.8199], ["O", 0.2969, 0.1141, 0.6316], ["Si", 0.8651, 0.4933, 0.8456], ["O", 0.7247, 0.4872, 0.8331], ["O", 0.3367, 0.939, 0.8322], ["O", 0.9355, 0.633, 0.8636], ["O", 0.0262, 0.0261, 0.9566], ["O", 0.2314, 0.9514, 0.6777], ["O", 0.7753, 0.8362, 0.8348], ["Si", 0.3786, 0.23, 0.9079], ["O", 0.7903, 0.7948, 0.6727], ["O", 0.0687, 0.2133, 0.9125], ["Ho", 0.3033, 0.1142, 0.8389], ["Ho", 0.9404, 0.9804, 0.6953], ["Ho", 0.3095, 0.3462, 0.7036], ["O", 0.6601, 0.0454, 0.6175], ["O", 0.843, 0.6716, 0.628], ["O", 0.407, 0.3035, 0.7452], ["Si", 0.884, 0.4123, 0.9468], ["O", 0.137, 0.2992, 0.9639], ["O", 0.3211, 0.7543, 0.9549], ["Si", 0.3159, 0.7828, 0.8329], ["Si", 0.7438, 0.1851, 0.862], ["Ho", 0.5217, 0.6472, 0.6625], ["O", 0.8099, 0.9105, 0.7342], ["O", 0.6554, 0.0735, 0.9245], ["O", 0.4583, 0.0278, 0.9657], ["Si", 0.916, 0.8883, 0.9352], ["Si", 0.2098, 0.911, 0.7115], ["Ho", 0.8659, 0.4869, 0.655], ["O", 0.7987, 0.5637, 0.6878], ["O", 0.4463, 0.3553, 0.8448], ["O", 0.7197, 0.0071, 0.7804], ["O", 0.0265, 0.5154, 0.9629], ["O", 0.6254, 0.5033, 0.9661], ["O", 0.1515, 0.3664, 0.6283], ["O", 0.1828, 0.8804, 0.9613], ["O", 0.3079, 0.8396, 0.7167], ["Si", 0.8251, 0.8043, 0.6397], ["Si", 0.2751, 0.1051, 0.6649], ["O", 0.5441, 0.8024, 0.9262], ["O", 0.0779, 0.533, 0.6536], ["Si", 0.7329, 0.5859, 0.9404], ["O", 0.2956, 0.1279, 0.8827], ["O", 0.8678, 0.1684, 0.8779], ["O", 0.6307, 0.3412, 0.7158], ["O", 0.8083, 0.9431, 0.927], ["Si", 0.0568, 0.5818, 0.7946], ["Si", 0.9848, 0.2862, 0.8988], ["O", 0.2922, 0.4947, 0.6747], ["Si", 0.6868, 0.8937, 0.7552], ["Si", 0.4523, 0.4652, 0.8691], ["Si", 0.1312, 0.1904, 0.9415], ["Ho", 0.6815, 0.0539, 0.6631], ["O", 0.0855, 0.4309, 0.8822], ["O", 0.8456, 0.7463, 0.9577], ["O", 0.9917, 0.6626, 0.7784], ["O", 0.6853, 0.264, 0.6668], ["O", 0.4836, 0.1058, 0.7646], ["O", 0.2025, 0.6909, 0.8097], ["Si", 0.6796, 0.5079, 0.7107], ["Si", 0.5718, 0.3849, 0.8209], ["O", 0.3359, 0.6449, 0.631], ["O", 0.6957, 0.6344, 0.9125], ["O", 0.8659, 0.1046, 0.6808], ["O", 0.3525, 0.532, 0.7892], ["O", 0.8254, 0.366, 0.6157], ["O", 0.5583, 0.4794, 0.7972], ["Si", 0.1284, 0.1271, 0.7896], ["O", 0.2802, 0.1987, 0.9362], ["O", 0.7228, 0.5864, 0.7407], ["O", 0.7758, 0.2964, 0.9702], ["O", 0.6831, 0.8039, 0.628], ["O", 0.5365, 0.5177, 0.7021], ["O", 0.5122, 0.5068, 0.6316], ["O", 0.2725, 0.6966, 0.8631], ["O", 0.3768, 0.9456, 0.9154], ["Si", 0.4741, 0.9009, 0.7107], ["O", 0.8157, 0.5018, 0.935], ["O", 0.2727, 0.452, 0.7389], ["O", 0.0934, 0.4832, 0.7746], ["O", 0.5864, 0.0983, 0.8757], ["O", 0.9621, 0.9491, 0.63], ["O", 0.1692, 0.1483, 0.68], ["Ho", 0.5029, 0.5273, 0.7565], ["O", 0.0453, 0.8368, 0.719], ["Si", 0.2455, 0.5573, 0.8798], ["Si", 0.3285, 0.9062, 0.9483], ["Ho", 0.5478, 0.0419, 0.8019], ["O", 0.4224, 0.608, 0.966], ["O", 0.9073, 0.3243, 0.9228], ["Si", 0.2116, 0.4382, 0.771], ["O", 0.1324, 0.2677, 0.7781], ["O", 0.9744, 0.8649, 0.9071], ["O", 0.8003, 0.3499, 0.8642], ["O", 0.7354, 0.1245, 0.8309], ["O", 0.5158, 0.2174, 0.9164], ["O", 0.2712, 0.121, 0.7845], ["O", 0.4338, 0.3929, 0.8994], ["Ho", 0.5593, 0.6806, 0.818], ["Si", 0.6728, 0.9485, 0.9372], ["O", 0.5867, 0.61, 0.8611], ["Si", 0.5311, 0.0828, 0.9082], ["Si", 0.3734, 0.1511, 0.756], ["O", 0.4704, 0.817, 0.822], ["O", 0.3062, 0.5895, 0.912], ["O", 0.5421, 0.0699, 0.7015], ["O", 0.6431, 0.7488, 0.7729]]}, "structure_after_r2scan": {"lattice_angstrom": [[9.567, 5.524, 0.0], [-9.567, 5.524, 0.0], [0.0, 0.0, 47.52]], "sites_fractional": [["Ga", 0.9764, 0.4798, 0.5903], ["Ga", 0.1669, 0.8286, 0.5853], ["Ga", 0.9975, 0.9977, 0.5923], ["Ga", 0.1648, 0.3301, 0.5911], ["Ga", 0.3309, 0.6535, 0.5933], ["Ga", 0.331, 0.1582, 0.5948], ["Ga", 0.5014, 0.4962, 0.5934], ["Ga", 0.6636, 0.8304, 0.5912], ["Ga", 0.5189, 0.0032, 0.5898], ["Ga", 0.6815, 0.3399, 0.5896], ["Ga", 0.8314, 0.6672, 0.5883], ["Ga", 0.8135, 0.1556, 0.5908], ["N", 0.1586, 0.6537, 0.5804], ["N", 0.3399, 0.9954, 0.579], ["N", 0.1674, 0.1618, 0.5791], ["N", 0.3334, 0.4937, 0.577], ["N", 0.493, 0.8236, 0.5781], ["N", 0.5007, 0.3252, 0.5801], ["N", 0.6633, 0.6647, 0.5763], ["N", 0.8317, 0.9969, 0.5773], ["N", 0.6649, 0.1729, 0.5735], ["N", 0.8333, 0.5082, 0.5736], ["N", 0.0044, 0.8359, 0.5764], ["N", 0.9919, 0.3218, 0.5776], ["Ga", 0.1659, 0.6629, 0.5364], ["Ga", 0.3365, 0.0021, 0.5363], ["Ga", 0.1668, 0.166, 0.5372], ["Ga", 0.3342, 0.4991, 0.5366], ["Ga", 0.4992, 0.8312, 0.5365], ["Ga", 0.5003, 0.3325, 0.5376], ["Ga", 0.6651, 0.6659, 0.5361], ["Ga", 0.8331, 0.9997, 0.5364], ["Ga", 0.6672, 0.1681, 0.5342], ["Ga", 0.8329, 0.5009, 0.5342], ["Ga", 0.9991, 0.834, 0.5353], ["Ga", 0.9987, 0.3308, 0.5364], ["N", 0.0, 0.5, 0.5223], ["N", 0.1667, 0.8333, 0.5223], ["N", 0.0, 0.0, 0.5223], ["N", 0.1667, 0.3333, 0.5223], ["N", 0.3333, 0.6667, 0.5223], ["N", 0.3333, 0.1667, 0.5223], ["N", 0.5, 0.5, 0.5223], ["N", 0.6667, 0.8333, 0.5223], ["N", 0.5, 0.0, 0.5223], ["N", 0.6667, 0.3333, 0.5223], ["N", 0.8333, 0.6667, 0.5223], ["N", 0.8333, 0.1667, 0.5223], ["Ga", 0.0, 0.5, 0.4811], ["Ga", 0.1667, 0.8333, 0.4811], ["Ga", 0.0, 0.0, 0.4811], ["Ga", 0.1667, 0.3333, 0.4811], ["Ga", 0.3333, 0.6667, 0.4811], ["Ga", 0.3333, 0.1667, 0.4811], ["Ga", 0.5, 0.5, 0.4811], ["Ga", 0.6667, 0.8333, 0.4811], ["Ga", 0.5, 0.0, 0.4811], ["Ga", 0.6667, 0.3333, 0.4811], ["Ga", 0.8333, 0.6667, 0.4811], ["Ga", 0.8333, 0.1667, 0.4811], ["N", 0.1667, 0.6667, 0.4677], ["N", 0.3333, 1.0, 0.4677], ["N", 0.1667, 0.1667, 0.4677], ["N", 0.3333, 0.5, 0.4677], ["N", 0.5, 0.8333, 0.4677], ["N", 0.5, 0.3333, 0.4677], ["N", 0.6667, 0.6667, 0.4677], ["N", 0.8333, 1.0, 0.4677], ["N", 0.6667, 0.1667, 0.4677], ["N", 0.8333, 0.5, 0.4677], ["N", 0.0, 0.8333, 0.4677], ["N", 1.0, 0.3333, 0.4677], ["Ga", 0.1667, 0.6667, 0.4265], ["Ga", 0.3333, 1.0, 0.4265], ["Ga", 0.1667, 0.1667, 0.4265], ["Ga", 0.3333, 0.5, 0.4265], ["Ga", 0.5, 0.8333, 0.4265], ["Ga", 0.5, 0.3333, 0.4265], ["Ga", 0.6667, 0.6667, 0.4265], ["Ga", 0.8333, 1.0, 0.4265], ["Ga", 0.6667, 0.1667, 0.4265], ["Ga", 0.8333, 0.5, 0.4265], ["Ga", 0.0, 0.8333, 0.4265], ["Ga", 1.0, 0.3333, 0.4265], ["N", 0.0, 0.5, 0.413], ["N", 0.1667, 0.8333, 0.413], ["N", 0.0, 0.0, 0.413], ["N", 0.1667, 0.3333, 0.413], ["N", 0.3333, 0.6667, 0.413], ["N", 0.3333, 0.1667, 0.413], ["N", 0.5, 0.5, 0.413], ["N", 0.6667, 0.8333, 0.413], ["N", 0.5, 0.0, 0.413], ["N", 0.6667, 0.3333, 0.413], ["N", 0.8333, 0.6667, 0.413], ["N", 0.8333, 0.1667, 0.413], ["Ga", 0.0, 0.5, 0.3718], ["Ga", 0.1667, 0.8333, 0.3718], ["Ga", 0.0, 0.0, 0.3718], ["Ga", 0.1667, 0.3333, 0.3718], ["Ga", 0.3333, 0.6667, 0.3718], ["Ga", 0.3333, 0.1667, 0.3718], ["Ga", 0.5, 0.5, 0.3718], ["Ga", 0.6667, 0.8333, 0.3718], ["Ga", 0.5, 0.0, 0.3718], ["Ga", 0.6667, 0.3333, 0.3718], ["Ga", 0.8333, 0.6667, 0.3718], ["Ga", 0.8333, 0.1667, 0.3718], ["N", 0.1667, 0.6667, 0.3584], ["N", 0.3333, 1.0, 0.3584], ["N", 0.1667, 0.1667, 0.3584], ["N", 0.3333, 0.5, 0.3584], ["N", 0.5, 0.8333, 0.3584], ["N", 0.5, 0.3333, 0.3584], ["N", 0.6667, 0.6667, 0.3584], ["N", 0.8333, 1.0, 0.3584], ["N", 0.6667, 0.1667, 0.3584], ["N", 0.8333, 0.5, 0.3584], ["N", 0.0, 0.8333, 0.3584], ["N", 1.0, 0.3333, 0.3584], ["H", 0.3333, 1.0, 0.3369], ["H", 0.1667, 0.1667, 0.3369], ["H", 0.3333, 0.5, 0.3369], ["H", 0.5, 0.8333, 0.3369], ["H", 0.6667, 0.6667, 0.3369], ["H", 0.6667, 0.1667, 0.3369], ["H", 0.8333, 0.5, 0.3369], ["H", 0.0, 0.8333, 0.3369], ["H", 1.0, 0.3333, 0.3369], ["Ga", 0.011, 0.5066, 0.001], ["Ga", 0.1685, 0.8362, 0.999], ["Ga", 0.0025, 0.0057, 0.9995], ["Ga", 0.1664, 0.3344, 0.9998], ["Ga", 0.3366, 0.6707, 0.9998], ["Ga", 0.3379, 0.1698, 0.0059], ["Ga", 0.5069, 0.508, 0.9932], ["Ga", 0.6695, 0.8435, 0.0021], ["Ga", 0.5003, 0.0028, 0.0024], ["Ga", 0.68, 0.3467, 0.9955], ["Ga", 0.8326, 0.6712, 0.9985], ["Ga", 0.8279, 0.183, 0.0004], ["N", 0.1739, 0.6746, 0.0138], ["N", 0.33, 0.0009, 0.0149], ["N", 0.1687, 0.167, 0.0137], ["N", 0.3345, 0.5018, 0.0119], ["N", 0.4992, 0.8345, 0.0148], ["N", 0.5037, 0.3398, 0.0111], ["N", 0.6675, 0.6722, 0.0119], ["N", 0.8415, 0.0152, 0.0128], ["N", 0.66, 0.1712, 0.0149], ["N", 0.8426, 0.5101, 0.0126], ["N", 0.0012, 0.8381, 0.0118], ["N", 0.0027, 0.3357, 0.0144], ["Ga", 0.168, 0.6676, 0.0546], ["Ga", 0.3326, 0.9989, 0.0556], ["Ga", 0.1657, 0.1666, 0.0552], ["Ga", 0.334, 0.5005, 0.0534], ["Ga", 0.4991, 0.8328, 0.0552], ["Ga", 0.5031, 0.3367, 0.0537], ["Ga", 0.6661, 0.6663, 0.0536], ["Ga", 0.8351, 0.0031, 0.0543], ["Ga", 0.6659, 0.1677, 0.055], ["Ga", 0.8344, 0.501, 0.0538], ["Ga", 0.0001, 0.8335, 0.0539], ["Ga", 0.0003, 0.3333, 0.0548], ["N", 0.0, 0.5, 0.0681], ["N", 0.1667, 0.8333, 0.0681], ["N", 0.0, 0.0, 0.0681], ["N", 0.1667, 0.3333, 0.0681], ["N", 0.3333, 0.6667, 0.0681], ["N", 0.3333, 0.1667, 0.0681], ["N", 0.5, 0.5, 0.0681], ["N", 0.6667, 0.8333, 0.0681], ["N", 0.5, 0.0, 0.0681], ["N", 0.6667, 0.3333, 0.0681], ["N", 0.8333, 0.6667, 0.0681], ["N", 0.8333, 0.1667, 0.0681], ["Ga", 0.0, 0.5, 0.1093], ["Ga", 0.1667, 0.8333, 0.1093], ["Ga", 0.0, 0.0, 0.1093], ["Ga", 0.1667, 0.3333, 0.1093], ["Ga", 0.3333, 0.6667, 0.1093], ["Ga", 0.3333, 0.1667, 0.1093], ["Ga", 0.5, 0.5, 0.1093], ["Ga", 0.6667, 0.8333, 0.1093], ["Ga", 0.5, 0.0, 0.1093], ["Ga", 0.6667, 0.3333, 0.1093], ["Ga", 0.8333, 0.6667, 0.1093], ["Ga", 0.8333, 0.1667, 0.1093], ["N", 0.1667, 0.6667, 0.1228], ["N", 0.3333, 1.0, 0.1228], ["N", 0.1667, 0.1667, 0.1228], ["N", 0.3333, 0.5, 0.1228], ["N", 0.5, 0.8333, 0.1228], ["N", 0.5, 0.3333, 0.1228], ["N", 0.6667, 0.6667, 0.1228], ["N", 0.8333, 1.0, 0.1228], ["N", 0.6667, 0.1667, 0.1228], ["N", 0.8333, 0.5, 0.1228], ["N", 0.0, 0.8333, 0.1228], ["N", 1.0, 0.3333, 0.1228], ["Ga", 0.1667, 0.6667, 0.164], ["Ga", 0.3333, 1.0, 0.164], ["Ga", 0.1667, 0.1667, 0.164], ["Ga", 0.3333, 0.5, 0.164], ["Ga", 0.5, 0.8333, 0.164], ["Ga", 0.5, 0.3333, 0.164], ["Ga", 0.6667, 0.6667, 0.164], ["Ga", 0.8333, 1.0, 0.164], ["Ga", 0.6667, 0.1667, 0.164], ["Ga", 0.8333, 0.5, 0.164], ["Ga", 0.0, 0.8333, 0.164], ["Ga", 1.0, 0.3333, 0.164], ["N", 0.0, 0.5, 0.1774], ["N", 0.1667, 0.8333, 0.1774], ["N", 0.0, 0.0, 0.1774], ["N", 0.1667, 0.3333, 0.1774], ["N", 0.3333, 0.6667, 0.1774], ["N", 0.3333, 0.1667, 0.1774], ["N", 0.5, 0.5, 0.1774], ["N", 0.6667, 0.8333, 0.1774], ["N", 0.5, 0.0, 0.1774], ["N", 0.6667, 0.3333, 0.1774], ["N", 0.8333, 0.6667, 0.1774], ["N", 0.8333, 0.1667, 0.1774], ["Ga", 0.0, 0.5, 0.2186], ["Ga", 0.1667, 0.8333, 0.2186], ["Ga", 0.0, 0.0, 0.2186], ["Ga", 0.1667, 0.3333, 0.2186], ["Ga", 0.3333, 0.6667, 0.2186], ["Ga", 0.3333, 0.1667, 0.2186], ["Ga", 0.5, 0.5, 0.2186], ["Ga", 0.6667, 0.8333, 0.2186], ["Ga", 0.5, 0.0, 0.2186], ["Ga", 0.6667, 0.3333, 0.2186], ["Ga", 0.8333, 0.6667, 0.2186], ["Ga", 0.8333, 0.1667, 0.2186], ["N", 0.1667, 0.6667, 0.2321], ["N", 0.3333, 1.0, 0.2321], ["N", 0.1667, 0.1667, 0.2321], ["N", 0.3333, 0.5, 0.2321], ["N", 0.5, 0.8333, 0.2321], ["N", 0.5, 0.3333, 0.2321], ["N", 0.6667, 0.6667, 0.2321], ["N", 0.8333, 1.0, 0.2321], ["N", 0.6667, 0.1667, 0.2321], ["N", 0.8333, 0.5, 0.2321], ["N", 0.0, 0.8333, 0.2321], ["N", 1.0, 0.3333, 0.2321], ["H", 0.3333, 1.0, 0.2536], ["H", 0.1667, 0.1667, 0.2536], ["H", 0.3333, 0.5, 0.2536], ["H", 0.5, 0.8333, 0.2536], ["H", 0.6667, 0.6667, 0.2536], ["H", 0.6667, 0.1667, 0.2536], ["H", 0.8333, 0.5, 0.2536], ["H", 0.0, 0.8333, 0.2536], ["H", 1.0, 0.3333, 0.2536], ["O", 0.337, 0.4656, 0.8637], ["O", 0.6803, 0.8993, 0.9667], ["O", 0.4243, 0.185, 0.6807], ["Si", 0.2145, 0.4808, 0.6488], ["Ho", 0.8254, 0.7103, 0.8742], ["Si", 0.4117, 0.6349, 0.9373], ["O", 0.543, 0.8414, 0.7396], ["O", 0.2727, 0.0239, 0.7303], ["Si", 0.5661, 0.1843, 0.6913], ["O", 0.5104, 0.8049, 0.6848], ["O", 0.1131, 0.0882, 0.8245], ["O", 0.5241, 0.1882, 0.8169], ["Ho", 0.8691, 0.0018, 0.8164], ["Ho", 0.9084, 0.7447, 0.757], ["O", 0.9898, 0.9628, 0.7795], ["O", 0.9651, 0.4551, 0.82], ["O", 0.2899, 0.0912, 0.6318], ["Si", 0.869, 0.4638, 0.8449], ["O", 0.7293, 0.4476, 0.8303], ["O", 0.3457, 0.9119, 0.8335], ["O", 0.9324, 0.6048, 0.8624], ["O", 0.0289, 0.0057, 0.9557], ["O", 0.2248, 0.9221, 0.6778], ["O", 0.78, 0.8087, 0.8348], ["Si", 0.3852, 0.1989, 0.9086], ["O", 0.7939, 0.7896, 0.6731], ["O", 0.0792, 0.1868, 0.9111], ["Ho", 0.3064, 0.0833, 0.8393], ["Ho", 0.9395, 0.9688, 0.6967], ["Ho", 0.3185, 0.3193, 0.704], ["O", 0.662, 0.0411, 0.6175], ["O", 0.8403, 0.6795, 0.6265], ["O", 0.4194, 0.2736, 0.7448], ["Si", 0.9078, 0.3951, 0.9466], ["O", 0.1386, 0.2764, 0.9633], ["O", 0.3494, 0.7182, 0.9582], ["Si", 0.3214, 0.754, 0.8335], ["Si", 0.7479, 0.1574, 0.862], ["Ho", 0.5286, 0.6215, 0.6639], ["O", 0.809, 0.8866, 0.7343], ["O", 0.6595, 0.0327, 0.924], ["O", 0.4672, 0.9935, 0.9654], ["Si", 0.9277, 0.8654, 0.9337], ["Si", 0.2049, 0.8807, 0.7118], ["Ho", 0.867, 0.4128, 0.6617], ["O", 0.7981, 0.5316, 0.6837], ["O", 0.4509, 0.3229, 0.8452], ["O", 0.7172, 0.972, 0.7814], ["O", 0.0473, 0.4977, 0.9638], ["O", 0.6632, 0.4806, 0.9681], ["O", 0.1584, 0.3444, 0.6287], ["O", 0.1924, 0.8377, 0.9606], ["O", 0.3007, 0.8065, 0.7172], ["Si", 0.825, 0.806, 0.6398], ["Si", 0.2702, 0.0772, 0.6653], ["O", 0.5443, 0.7582, 0.9211], ["O", 0.084, 0.4972, 0.6584], ["Si", 0.7578, 0.5633, 0.9401], ["O", 0.302, 0.098, 0.8833], ["O", 0.8704, 0.1393, 0.8782], ["O", 0.6416, 0.3119, 0.7131], ["O", 0.8153, 0.9082, 0.922], ["Si", 0.0633, 0.5577, 0.7945], ["Si", 0.9927, 0.2581, 0.898], ["O", 0.3058, 0.4677, 0.6747], ["Si", 0.685, 0.8608, 0.7559], ["Si", 0.4642, 0.4355, 0.8695], ["Si", 0.1382, 0.1695, 0.941], ["Ho", 0.6705, 0.0022, 0.6623], ["O", 0.0906, 0.3982, 0.88], ["O", 0.861, 0.7265, 0.9569], ["O", 0.9937, 0.6355, 0.7786], ["O", 0.6709, 0.2071, 0.6656], ["O", 0.4798, 0.066, 0.7646], ["O", 0.2077, 0.6697, 0.8097], ["Si", 0.6867, 0.4791, 0.7084], ["Si", 0.5722, 0.3507, 0.8204], ["O", 0.3341, 0.6249, 0.6318], ["O", 0.7086, 0.6044, 0.9128], ["O", 0.8594, 0.0867, 0.6811], ["O", 0.363, 0.5094, 0.7889], ["O", 0.8279, 0.3734, 0.6175], ["O", 0.558, 0.4481, 0.7974], ["Si", 0.1315, 0.0998, 0.7902], ["O", 0.2868, 0.1754, 0.9369], ["O", 0.7303, 0.5566, 0.7386], ["O", 0.793, 0.2868, 0.9701], ["O", 0.6768, 0.8044, 0.6301], ["O", 0.5423, 0.4876, 0.7011], ["O", 0.5163, 0.495, 0.6306], ["O", 0.2759, 0.6651, 0.8633], ["O", 0.3845, 0.902, 0.9159], ["Si", 0.4671, 0.8636, 0.7121], ["O", 0.8465, 0.4873, 0.9331], ["O", 0.2811, 0.4205, 0.7395], ["O", 0.1041, 0.4623, 0.7743], ["O", 0.591, 0.0714, 0.8761], ["O", 0.9564, 0.9551, 0.63], ["O", 0.169, 0.1244, 0.6812], ["Ho", 0.5106, 0.4947, 0.7566], ["O", 0.0416, 0.8077, 0.7199], ["Si", 0.2503, 0.5267, 0.88], ["Si", 0.3409, 0.8659, 0.9489], ["Ho", 0.5481, 0.0093, 0.8023], ["O", 0.4486, 0.5495, 0.9593], ["O", 0.9261, 0.3004, 0.9235], ["Si", 0.2204, 0.4139, 0.7714], ["O", 0.14, 0.2443, 0.7799], ["O", 0.9913, 0.8384, 0.9068], ["O", 0.8063, 0.3226, 0.8643], ["O", 0.7383, 0.0955, 0.8309], ["O", 0.5154, 0.1764, 0.9182], ["O", 0.2732, 0.0927, 0.7844], ["O", 0.4487, 0.363, 0.8998], ["Ho", 0.5666, 0.6519, 0.8178], ["Si", 0.6744, 0.9006, 0.9335], ["O", 0.6, 0.5773, 0.8605], ["Si", 0.5351, 0.0457, 0.9086], ["Si", 0.3747, 0.1183, 0.7561], ["O", 0.4746, 0.7848, 0.8225], ["O", 0.2966, 0.5528, 0.9131], ["O", 0.5363, 0.0318, 0.7029], ["O", 0.6528, 0.7166, 0.7729]]}, "definitions": "The barrier for holes is the channel's valence edge less the insulator's, and that for electrons is the insulator's conduction edge less the channel's. By our own rule, the glass's valence edge passes over one filled level for every 20 anions, which in oxides usually puts it 0.2 to 0.7 eV under the highest, and with nitrogen can put it further. Its conduction edge passes over up to as many empty levels that are spread over fewer than ten atoms.", "run_times": ["r²SCAN and HSE06 on the channel's crystal in our DFT code (4 atoms): 11 s on 16 vCPUs (Intel Xeon).", "melt, quench and vibrations of the glass with PET-MAD, 6 runs (114 atoms): 1,840 to 2,635 s each on 4 vCPUs (AMD EPYC).", "r²SCAN relaxation of the glass in our DFT code, 6 runs (114 atoms): 258 to 457 s each on 16 vCPUs (Intel Xeon).", "levels of the glass in our DFT code, once with HSE06 and twice with dielectric-dependent PBE0, 6 runs (114 atoms): 359 to 662 s each on 16 vCPUs (Intel Xeon).", "melt and quench of the insulator on the channel with PET-MAD, 10 runs (291 atoms): 705 to 2,566 s each on 16 vCPUs (AMD EPYC, Intel Xeon).", "r²SCAN relaxation of the stack in our DFT code, 10 runs (381 atoms): 443 to 1,013 s each on 16 vCPUs (Intel Xeon)."]}